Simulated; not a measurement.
{"formula": "MnS2", "space_group": "P2_1/m", "property": "electric field gradients and quadrupole couplings", "method": {"name": "r²SCAN+rVV10", "program": "dft", "known_error": "In our tests on 74 crystals, none a known magnet or with a U, 83 quadrupole couplings lay typically 10% from the measured ones, but small ones can be far off, and in four salts with nearly degenerate d orbitals Fe's Mössbauer splittings were mostly 1.6 to 3 times too large."}, "notes": ["The gradients are for atoms at rest. Vzz is the tensor's principal value of largest size. A coupling is the size of eQVzz/h, for the isotope's tabulated quadrupole moment Q (Stone, IAEA, INDC(NDS)-0833, 2021). A site's number counts its element's sites in the structure's order.", "The gradients are those of the magnetic state, whose order, uneven filling of the orbitals or slight distortion can give a site a gradient or an asymmetry that the structure's symmetry forbids. Where it makes a site's atoms differ, the largest is given. An NQR line leaves out the hyperfine field of that order, which would split it.", "The remaining notes are on the crystal's structure and ground state.", "A non-collinear magnetic order, of which none was calculated, may be lower.", "Without a U, the gap in r²SCAN+rVV10 of a compound with moments on an open d shell can be several times too narrow.", "r²SCAN+rVV10 can choose the wrong magnetic order, or give one to a crystal that really has none."], "caution": "Some of these results are doubtful; see the notes after them.", "values": {"sites": {"Mn": {"Vzz_1e21_V_per_m2": -0.55, "asymmetry": 0.89, "Vzz_axis": "at 43° to its shortest bond (to S)", "isotope": "55Mn", "quadrupole_coupling_size_MHz": 4.38, "highest_NQR_line_MHz": 1.18}, "S1": {"Vzz_1e21_V_per_m2": -2.64, "asymmetry": 0.05, "isotope": "33S", "quadrupole_coupling_size_MHz": 4.43, "highest_NQR_line_MHz": 2.22}, "S2": {"Vzz_1e21_V_per_m2": -2.53, "asymmetry": 0.02, "isotope": "33S", "quadrupole_coupling_size_MHz": 4.25, "highest_NQR_line_MHz": 2.12}}}, "structure": {"cell": {"a": 5.745, "b": 3.342, "c": 6.084, "beta": 108.36}, "sites": [["Mn", "2e", 0.2455, 0.25, 0.4991], ["S", "2e", 0.5095, 0.25, 0.2749], ["S", "2e", 0.9934, 0.25, 0.7332]], "relaxed_in": "r²SCAN+rVV10", "starting_structure": "a calculated one from the Alexandria database"}, "ground_state": {"method": "r²SCAN+rVV10", "program": "dft", "energy_above_hull_meV_per_atom": 0, "magnetic_order": "antiferromagnetic"}, "notes_on_the_results": {"notes": ["By Löwdin's projections, Mn's d orbitals hold 5.42 electrons, and dxy + dx²−y² − (dxz + dyz)/2 − dz² is 0.00, with z along the axis of Vzz. These counts move charge from anions to cations, so they compare only between sites with like neighbours, and to about 0.03 electron. A positive imbalance makes Vzz more positive, but uneven p orbitals, which aren't counted, often outweigh it.", "Where the asymmetry is near 1, Vzz's sign and axis say little.", "The remaining notes are on the crystal's structure and ground state.", "The crystal's structure is within 0.1 Å of space group R-3m.", "The crystal's relaxation began in space group P-1 with 12 atoms in the primitive cell, and ended within 0.03 Å of the higher symmetry of space group P2_1/m."]}, "run_times": {"this_property": ["r²SCAN+rVV10 single point with electric field gradients (24 atoms, 96 k-points, spin-polarised): 89 s on 16 vCPUs (Intel Xeon).", "r²SCAN+rVV10 single point (24 atoms, 96 k-points, spin-polarised): 2.7 min on 16 vCPUs (Intel Xeon).", "Together these used 66 vCPU-minutes."]}}